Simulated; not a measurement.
{"formula": "VF5", "space_group": "P2_12_12_1", "property": "band gap", "method": {"name": "HSE06, without phonons or spin–orbit coupling, but for the values that name the coupling", "program": "dft", "known_error": "We have no test on such crystals, and in our tests on other compounds of early transition metals HSE06 was usually wider than the measured gap, mostly an edge of absorption, by 0.4 to 1.0 eV."}, "notes": ["Coordinates of k are in the reciprocal axes of the conventional cell."], "caution": "The crystal's structure or ground state is in some doubt; see the notes after the results.", "structure": {"cell": {"a": 4.721, "b": 5.187, "c": 12.226}, "sites": [["V", "4a", 0.2781, 0.1272, 0.3934], ["F", "4a", 0.0308, 0.814, 0.0382], ["F", "4a", 0.1307, 0.8644, 0.4582], ["F", "4a", -0.0998, 0.5936, 0.2265], ["F", "4a", -0.0797, 0.0299, 0.8559], ["F", "4a", 0.0946, 0.5672, 0.8642]], "relaxed_in": "r²SCAN+rVV10", "starting_structure": "a calculated one from the Materials Project"}, "values": {"band_gap_eV": 4.98, "gap_type": "direct", "valence_top_at": "Γ", "conduction_bottom_at": "Γ", "least_direct_gap_eV": 4.98, "band_gap_with_spin_orbit_eV": 4.97}, "ground_state": {"method": "r²SCAN+rVV10", "program": "dft", "energy_above_hull_meV_per_atom": 0, "band_gap_eV": 3.46, "magnetic_order": "none"}, "notes_on_the_results": {"notes": ["The valence bands are as high at a point near k = (0.25, 0.17, 0), to within 0.01 eV.", "The gap with spin–orbit coupling is HSE06's, less the 0.01 eV that the coupling takes from the gap in r²SCAN on this structure.", "The remaining notes are on the crystal's structure and ground state.", "The crystal's relaxation moved far from the starting structure."]}, "run_times": {"this_property": ["HSE06 single point with band energies (24 atoms, 18 k-points, bands at 9 k-points): 24 s on 16 vCPUs (AMD EPYC).", "r²SCAN single point (24 atoms, 32 k-points): 7 s on 4 vCPUs (AMD EPYC).", "r²SCAN single point (24 atoms, 144 k-points): 11 s on 16 vCPUs (AMD EPYC).", "r²SCAN single point with band energies, 2 runs (24 atoms, 32 k-points): 13 s (bands at 67 k-points) and 13 s (bands at 59 k-points) on 16 vCPUs (AMD EPYC).", "r²SCAN single point with band energies (24 atoms, 32 k-points, bands at 17 k-points): 20 s on 4 vCPUs (AMD EPYC).", "r²SCAN+SOC single point with band energies (24 atoms, 32 k-points, with a search for the band edges over many further k-points): 65 s on 16 vCPUs (AMD EPYC).", "Together these used 35 vCPU-minutes.", "Of these, the runs added for a study of the band edges with spin–orbit coupling (methods run: r²SCAN, r²SCAN+SOC) used 29 vCPU-minutes.", "A calculation may also rest on runs that weren't added for it."]}}